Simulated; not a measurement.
{"formula": "CoPtZn2", "space_group": "P4/mmm", "property": "optical response and colour of a metal", "method": {"name": "r²SCAN", "program": "dft", "known_error": "In our tests on 21 metals, its reflectance near 633 nm missed the measured one by 4 percentage points in the median, but by 19 to 28 in copper, TiN and AuAl₂, and in an earlier test by 38 in VN."}, "notes": ["The spectrum is that of independent particles, without local fields or spin–orbit coupling. The free electrons' damping isn't calculated, but taken as 0.1 eV. The transitions between bands are smeared by 0.1 eV, and their lifetimes, which would smooth peaks and dips, are left out.", "A reflectance is a flat surface's at normal incidence, and the colour is that of its mirror reflection in daylight. They and ε are means over polarisations. The film is free-standing and has that mean ε, and the sunlight is AM1.5G. The sphere is far smaller than the wavelength, and a value for a range is a mean over photon energy.", "These are the figures of the magnetic order that is given, and can change much with that order. The plasma energy and colour can be far off if the moments are false.", "The lowest plasmon is taken as the first energy at which ε₁ rises through zero with an ε₂ under 2, or under 5 if that zero is sharp. The strongest peak of energy loss can lie far higher. Over 8 eV ε₁ often grazes zero, so the plasmon can be many eV wide, and another zero could have counted. Its energy hasn't been tested against measurement.", "The remaining notes are on the crystal's structure and ground state.", "r²SCAN puts the magnetic metals Cr, Fe and Co too low in energy beside many of their compounds, so one that has been made can seem unstable, most of all where that element is among its competing phases.", "r²SCAN can give a metal moments that are too large, or that the real one lacks, and can choose the wrong order."], "structure": {"cell": {"a": 3.845, "c": 3.601}, "sites": [["Co", "1a", 0, 0, 0], ["Pt", "1c", 0.5, 0.5, 0], ["Zn", "2e", 0, 0.5, 0.5]], "relaxed_in": "r²SCAN", "starting_structure": "a calculated one from the Alexandria database"}, "values": {"unscreened_plasma_energy_of_free_electrons_eV": 5.13, "polarisation_of_plasmon_and_onset": "along c", "lowest_plasmon_eV": 15.48, "interband_onset_eV": null, "reflectance_percent": {"450 nm": 58, "550 nm": 63, "633 nm": 64, "650 nm": 63}, "permittivity_at_633_nm": {"ε1": -8.1, "ε2": 25}, "interband_ε2": {"0.5 eV": 43, "0.75 eV": 40, "1 eV": 44, "1.25 eV": 34, "1.5 eV": 28, "2 eV": 23, "3 eV": 11, "5 eV": 7.0}, "plasmonic_quality_−ε1/ε2_at_633_nm": 0.33, "colour_CIELAB": {"L*": 83, "a*": -1, "b*": 4, "C*": 4}, "sunlight_absorbed_by_an_opaque_piece_percent": 36, "daylight_through_a_10_nm_film_percent": 21, "width_of_hyperbolic_range_eV": null, "absorption_of_a_small_sphere_in_water_um2_per_um3": {"400 to 700 nm": 16, "700 to 1350 nm": 4.4}, "mean_interband_ε2_from_800_to_2500_nm": 38}, "ground_state": {"method": "r²SCAN", "program": "dft", "energy_above_hull_meV_per_atom": 74, "magnetic_order": "antiferromagnetic"}, "notes_on_the_results": {"notes": ["The free electrons' plasma energy is 5.13 eV (4.8 across c and 5.8 along c). The plasmon is given for light polarised along c, where the crystal conducts best. That polarisation's ε₁ first rises through zero at 11.98 eV, but with an ε₂ of 2.3 that is too damped to count as a plasmon. With such a loss a zero counts only if its width is under a fifth of its energy, and this one's width is more than that energy. The lowest zero that is sharp, or has little loss, is the plasmon at 15.48 eV.", "For light polarised along c, the ε₂ of the transitions between bands is already over 1 at 0.3 eV, the lowest energy that is looked at, so no onset is given. A clear window, in which it stays under 1 just above the plasmon, is looked for only where the plasmon lies under 5 eV.", "At 633 nm, by axis, ε is −4.8 + 23i across c and −15 + 27i along c. Depending on the polarisation, the reflectance runs from 58 to 70%, a contrast of 12 points.", "The absorption of a small sphere of it in water has no strong, clear peak between 0.5 and 5 eV, but rises to 64 μm² per μm³ by 5 eV. The sphere's plasmon needs ε₁ near −3.5 and a small ε₂.", "From 5.21 eV to 5.51 eV, ε₁ is negative for one polarisation and positive for another, and that is the widest of several such stretches. But to count as hyperbolic it has to be larger in size than ε₂ in both, and no such range is 0.05 eV wide. Within that stretch it comes nearest at 5.36 eV, where ε is 0.05 + 6.7i across c and −1.3 + 7.3i along c.", "The order of its spins splits polarisations that the structure makes alike, so its contrast between polarisations and any hyperbolic range may owe something to that order, and aren't given as values.", "The remaining notes are on the crystal's structure and ground state.", "Another structure of this formula, one built by analogy with a form of RhPtZn₂, in space group Fm-3m, lies 13 meV per atom below the crystal."]}, "run_times": {"this_property": ["r²SCAN single point with independent-particle optics (8 atoms, 1,872 k-points, 936-point k-mesh for the optics, 116 bands, k·p interpolation between the k-points, spin-polarised): 3.3 min on 16 vCPUs (Intel Xeon)."]}}